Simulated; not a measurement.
{"step": "cyclo[CH2CH2CH2CHCH2CH2CHCH]* → cod* + H*", "abbreviations": {"cod": "1,5-cyclooctadiene, C8H12"}, "face": "Rh(100)", "about": "Part of a network of reactions for the thermal atomic layer deposition of Rh on itself. The slab was cut from the crystal at rev-vdW-DF2's lattice (a = 3.811 Å), and is 7.6 Å thick, with its lowest 60% of atoms held. In rev-vdW-DF2 its surface energy is 14% above that of the lowest face that was tried, (111). In rev-vdW-DF2's tests of this slab with Cl, CO and an adatom, a finer k-mesh than the energies' moved an energy of adsorption by up to 0.01 eV (0.6%), a wider cell (where the site was the same) by 0.007 eV (0.4%), and more held layers by 0.02 eV (1.1%), where the percentages are of those energies' mean size.", "method": "Plane-wave PAW DFT in our DFT code. rev-vdW-DF2 made the structures and vibrations, from starts that learned potentials proposed, and r²SCAN+rVV10, optB88-vdW and RPBE are single points on those structures. optB88-vdW is close kin to rev-vdW-DF2, so their agreement shows little, and RPBE has no dispersion, so it binds large fragments too weakly. A star marks what is adsorbed. Each fragment is alone in its cell on a clean face, where a film that grows is crowded and rough. Energies are electronic, with no zero-point energy unless they say so. The slab is Rh80, with its lowest 48 atoms held, in a cell of 1.16 nm² by 25 Å, with a dipole correction. Its k-mesh is 2×2 shifted for structures and 3×3 for energies, which are extrapolated from a Gaussian smearing of 0.2 eV. Each energy had a search for lower electronic states. rev-vdW-DF2's also tested for a magnet, and the other methods have spin only where it found one. Wavenumbers are with the slab held still, so by the reduced mass the stretch of a bond to one of its atoms is too low, by up to about half where that atom is much the lighter. Reactants and products are each at their lowest found, and apart, from runs that aren't among those timed here. Atoms count as bonded within 1.22 times the sum of their covalent radii plus 0.1 Å, and hollows of different stacking aren't told apart.", "search": "The learned potential PET-MAD began 18 scans and 40 guesses with the bonds half made, and refined the lowest, which it also tried at 24 other places. Another learned potential climbed from 32 copies of the lowest tops. DFT tried 4 of the lowest paths, and a lower one may exist. Moves between sites and conformers are taken to be faster than the step. One calculator jumped between all these structures, which is the likely cause of any warning on its trajectory's energy.", "known_errors": ["Against 15 barriers of small molecules on Ru, Rh, Ir and NiAl, derived from measurements (three are those of functionals that match molecular beams, one of them RPBE), the mean absolute error was 0.41 eV (46% of the mean size) in rev-vdW-DF2, 0.50 (55%) in r²SCAN+rVV10, 0.35 (39%) in optB88-vdW and 0.16 (18%) in RPBE. On average rev-vdW-DF2 put the 7 from the gas 0.56 eV (77%) too low, the 5 splittings on the surface 0.29 eV (31%) too low and the 3 recombinations 0.28 eV (22%) too high. In rev-vdW-DF2, 29 differences between them of over 0.2 eV (0.87 on average) were 58% off, and 86% had the right sign. So rev-vdW-DF2 missed our pass mark (0.2 eV and 25%, with differences under 50% off and 85% right in sign). RPBE met it. Trends between faces are barely tested. No measured case had a halogen, a precursor or a large ligand, or was on Mo or a silicide.", "A random 162 steps were searched again on PET-MAD alone, about three times as hard and from another seed. In rev-vdW-DF2 its top was over 0.1 eV lower (about 14% of a typical barrier) in 24, and that much higher in 11. Only 10 of the lower ones were converged saddles that lead to the products, and those were at most 0.5 eV lower.", "As a test of the program alone, VASP made r²SCAN+rVV10 single points on the same structures for 1099 steps of smaller fragments without spin. Its barriers differed from our DFT code's by a mean 0.004 eV (0.6% of their mean size), and by at most 0.03."], "outcome": "The top is a saddle that was converged on DFT's forces, with a negative curvature along its mode. DFT relaxations from its two sides gave the structures before and after it. Those could stop at 0.05 eV/Å, so either may be a shelf and no true minimum.", "top_above_the_reactants_eV": {"rev-vdW-DF2": 0.44, "r²SCAN+rVV10": 0.45, "optB88-vdW": 0.47, "RPBE": 0.45, "range": "0.03 eV, 7% of their mean size (0.03 eV without RPBE)"}, "reaction_energy_eV": {"rev-vdW-DF2": -0.31, "r²SCAN+rVV10": -0.32, "optB88-vdW": -0.29, "RPBE": -0.26, "range": "0.06 eV, 20% of their mean size (0.03 eV without RPBE)", "signs": "agree"}, "rates": {"about": "By transition-state theory, at kT/h over the highest in free energy of the top and the two sides, with no tunnelling, diffusion or count of equivalent paths. Where two fragments meet, a constant is per site, and is to be multiplied by both coverages. The adsorbate's atoms vibrate harmonically on a rigid slab, with imaginary modes and those under 50 cm⁻¹ raised to that, which understates the entropy of what is loosely bound.", "°C": [200, 300, 400], "forward": {"rev-vdW-DF2_zero_point_change_to_the_top_eV": -0.09, "rev-vdW-DF2_prefactor_over_the_top_at_300_°C_per_s": "1.3e+13", "log10_rate_constant_per_s": {"rev-vdW-DF2": [9.4, 10.1, 10.6], "r²SCAN+rVV10": [9.2, 10.0, 10.5], "optB88-vdW": [9.1, 9.8, 10.4], "RPBE": [9.2, 9.9, 10.5], "range": [0.3, 0.3, 0.2], "range_without_RPBE": [0.3, 0.3, 0.2]}}, "backward": {"rev-vdW-DF2_zero_point_change_to_the_top_eV": 0.02, "rev-vdW-DF2_prefactor_over_the_top_at_300_°C_per_s": "5.4e+12", "log10_rate_constant_per_s": {"rev-vdW-DF2": [4.6, 6.0, 7.0], "r²SCAN+rVV10": [4.3, 5.8, 6.8], "optB88-vdW": [4.4, 5.9, 6.9], "RPBE": [4.9, 6.3, 7.3], "range": [0.6, 0.5, 0.5], "range_without_RPBE": [0.3, 0.2, 0.2]}}}, "in_rev-vdW-DF2": {"apart": {"cyclo[CH2CH2CH2CHCH2CH2CHCH]*": "C to 2 Rh; C to 1 Rh (×2); H to 1 Rh", "cod*": "C to 1 Rh (×4)", "H*": "H to 2 Rh"}, "along_the_path": {"before": {"eV_against_the_top_on_the_structures_mesh": 0.0, "parting_C11–H12_Å": 1.27, "bonded": "C to 1 Rh (×4); H to 1 Rh"}, "top": {"eV_against_the_top_on_the_structures_mesh": 0.0, "parting_C11–H12_Å": 1.37, "bonded": "C to 1 Rh (×4); H to 1 Rh"}, "after": {"eV_against_the_top_on_the_structures_mesh": -0.67, "parting_C11–H12_Å": 3.31, "bonded": "C to 1 Rh (×2); C to 2 Rh (×2); H to 2 Rh"}}, "at_the_top": {"bonds_to_the_slab_Å": {"C1–Rh(s)": [2.13], "C3–Rh(s)": [2.18], "C11–Rh(s)": [2.29], "H12–Rh(s)": [1.75], "C14–Rh(s)": [2.14]}, "own_bonds_Å": {"C1–C3": 1.46, "C3–C5": 1.52, "C5–C8": 1.53, "C8–C11": 1.53, "C11–H12": 1.37, "C11–C14": 1.46, "C14–C16": 1.51, "C1–C19": 1.52, "C16–C19": 1.53}, "bader_charge_e": -0.09, "bader_charges_e": {"C1": -0.09, "C3": -0.12, "C5": 0.02, "C8": 0.06, "C11": -0.07, "C14": -0.1, "C16": 0.04, "C19": 0.05}, "work_function_eV": {"clean": 5.37, "with_it": 4.16}, "d_band_centre_of_the_bonded_atoms_when_clean_eV": -1.69, "largest_move_of_a_slab_atom_Å": 0.25, "wavenumbers_cm-1": "305i 64 78 78 145 186 196 253 293 324 334 355 422 481 540 613 632 651 709 729 782 796 829 843 918 949 961 978 1001 1017 1110 1131 1152 1165 1179 1190 1212 1240 1270 1278 1293 1299 1328 1336 1341 1360 1378 1378 1417 1449 1509 2626 2697 2779 2829 2872 2906 2912 2916 2949 2956 2967 2988", "structure_Å": "C1 0.00 0.00 2.08; H2 -0.01 1.11 2.05; C3 -1.38 -0.48 2.10; H4 -2.10 0.36 2.24; C5 -1.87 -1.74 2.81; H6 -2.56 -2.29 2.12; H7 -2.55 -1.41 3.62; C8 -0.92 -2.78 3.39; H9 -1.56 -3.56 3.82; H10 -0.35 -2.37 4.24; C11 0.07 -3.49 2.46; H12 -0.73 -3.58 1.35; H13 0.10 -4.57 2.64; C14 1.41 -2.96 2.19; H15 2.18 -3.74 2.22; C16 1.96 -1.67 2.78; H17 2.48 -1.94 3.72; H18 2.79 -1.34 2.11; C19 1.07 -0.46 3.07; H20 1.76 0.39 3.20; H21 0.58 -0.58 4.06; Rh(s) 0.48 -0.39 0.05; Rh(s) -2.17 -0.46 0.07; Rh(s) 0.53 -3.10 0.25"}}, "run_times": ["a search for a fragment's poses with the learned potential PET-MAD (101 atoms): 1,255 s on 16 vCPUs (Intel Xeon).", "a search for a step's saddles with the learned potential PET-MAD (101 atoms): 2,374 s on 16 vCPUs (Intel Xeon).", "rev-vdW-DF2 search for a saddle and its ends in our DFT code, with the learned potential PET-MAD choosing the steps, 2 runs (101 atoms): 1,037 to 1,321 s each on 16 vCPUs (AMD EPYC).", "rev-vdW-DF2 relaxation of a slab in our DFT code (80 atoms): 67 s on 16 vCPUs (Intel Xeon).", "rev-vdW-DF2 single point on a slab in our DFT code, with a search for lower electronic states, 3 runs (80 to 101 atoms): 36 to 509 s each on 16 vCPUs (AMD EPYC, Intel Xeon).", "r²SCAN+rVV10 single point on a slab in our DFT code, with a search for lower electronic states, 2 runs (80 to 101 atoms): 157 to 426 s each on 16 vCPUs (AMD EPYC, Intel Xeon).", "optB88-vdW single point on a slab in our DFT code, with a search for lower electronic states, 2 runs (80 to 101 atoms): 129 to 236 s each on 16 vCPUs (Intel Xeon).", "RPBE single point on a slab in our DFT code, with a search for lower electronic states, 2 runs (80 to 101 atoms): 153 to 160 s each on 16 vCPUs (Intel Xeon).", "searches for saddles and their ends with a learned potential, and not DFT (101 atoms): 17 s on one shared H100.", "rev-vdW-DF2 force constants of an adsorbate by finite differences in our DFT code, 4 runs (101 atoms): 659 to 1,424 s each on 16 vCPUs (AMD EPYC, Intel Xeon)."]}